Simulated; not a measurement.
{"material": "amorphous SiO₂/largely crystalline HfO₂ with an oxide layer of 75% Pm and 25% Pb", "family": "dipole layers between amorphous silica and largely crystalline hafnia", "design": {"dopant": "Pm", "codopant": "Pb", "share": 25}, "added_cations_1e14_per_cm2": {"Pb": 1.81, "Pm": 5.44}, "method": "Learned potentials made this structure. NEP89 quenched the two films, and PET-MAD relaxed them, and then, with every mass set to 25 u, melted the middle of the stack at 5000 K, held it at 3200 K for 4.5 ps, cooled it to 1400 K in 9 ps and then to 100 K, and relaxed it. r²SCAN in our DFT code at 500 eV (PAW, Γ point, dipole correction) then relaxed it for up to 12 steps, towards 0.12 eV/Å. Atoms tagged 0 stayed where the potentials put them, and those tagged 2 moved as one body. The undoped stacks' and crystalline oxides' values were calculated beforehand in our DFT code, with the same PAW files. A threshold shift is the vacuum step of a blank, which is the same stack with a layer of HfO₂, less this stack's. The learned potential is poor for open 4f shells, so it melted La in place of Pm, and only the DFT relaxation tells the two apart. There Pm is trivalent, with its 4f electrons held in the core, so their levels are left out of the gap.", "check_against_measurements": "This method missed its check: for six elements, differences between mean shifts were 0.32 V off, where 0.25 was allowed and predicting no change gives 0.44. That supports a large change's direction, and not its size. The other quantities are unchecked. No measured shift was compared for Pb. No measured shift was compared for Pm.", "limits": "There is no silicon channel, gate metal or fixed charge, and the layer was put at the interface by hand. The potentials have no explicit long-range electrostatics. PET-MAD's energies favour large dipoles more than r²SCAN's do, so it probably exaggerates differences between layers. The slab's free faces can set its gap. The melt's height is fixed by an assumed volume for each oxide, which the added thickness mostly repeats.", "note": "This is one small glass. Its step scatters from glass to glass by 0.6 to 1.2 V, depending on the layer, so only the mean of many is a prediction. A state's shares are as our DFT code divides it among the atoms, and another division would give other shares.", "caution": "Some of these results are doubtful; see the notes after them.", "zero_of_the_shifts": "The blank only adds HfO₂ to HfO₂, which should shift nothing, yet its vacuum step lies 0.26 ± 0.05 V from that of the stack with no layer, for an unknown cause. So the zero of these shifts is unsure by about that much, and those from the blank were mostly more negative than the measured ones.", "threshold_shift_of_all_cells_V": {"mean": -0.621, "standard_error": 0.069, "cells": 128, "mean_from_the_stack_with_no_layer": -0.356}, "r2SCAN": {"vacuum_step_hafnia_less_silica_eV": -0.876, "slab_gap_eV": 4.016, "highest_filled_state_shares": {"O": 0.94, "Si": 0.0, "Hf": 0.04, "Pm": 0.01, "Pb": 0.01}, "lowest_empty_state_shares": {"O": 0.4, "Si": 0.02, "Hf": 0.0, "Pm": 0.03, "Pb": 0.55}, "threshold_shift_V": -0.552, "largest_force_left_eV_per_angstrom": 0.082, "dopants": {"Pb": {"effective_coordination_number": 2.89, "oxygen_bond_angstrom": 2.291, "share_of_its_oxygens_on_Si": 0.29, "share_of_its_oxygens_on_Hf": 0.57}, "Pm": {"effective_coordination_number": 6.2, "oxygen_bond_angstrom": 2.415, "share_of_its_oxygens_on_Si": 0.48, "share_of_its_oxygens_on_Hf": 0.52}}, "Si_O_Si_bridges": 42, "oxygens_on_one_Si": 12, "O_O_bonds": 0}, "structure_from_the_learned_potentials": {"cell_angstrom": [10.5, 10.5, 30.0], "elements": "O Si Si Si O O O Si O O O Si Si O Si O Si Si Si O Si O O Si O O O Si Si O O O O O Si O O Si O O Si O O O O Si O O Si O O O O Si O Si O O O Si Si O O Si O O O O O O O O O O O O O O O Hf O O O Hf O O O Hf O O Hf O Hf O O O O Hf O O O Hf O O Hf O O Hf Hf Hf O O O Hf O Hf O O O O O Hf Hf Hf Hf O O O Hf Hf O O Hf O O O Hf Hf Hf O Hf O O O O O O Pm Pm Pm O O Pm Pm O Pm O Pb O O Pb O O", "tags": "0011110000011011100100011010011000111010011111001101010011111000110111101221211111121212122121112112222112212112212122121212211112221222112122211111111111111111111", "positions_angstrom": [[3.377, 3.662, 6.126], [4.443, 4.417, 7.11], [6.833, 6.122, 9.294], [3.235, 8.954, 15.323], [7.852, 6.744, 10.354], [0.39, 7.478, 12.648], [4.053, 10.207, 8.575], [3.452, 9.07, 7.572], [10.32, 10.194, 5.94], [0.429, 7.787, 7.223], [9.6, 4.135, 7.438], [3.335, 9.976, 12.343], [4.995, 0.335, 9.795], [0.727, 4.237, 5.482], [7.696, 2.144, 12.781], [2.364, 0.807, 12.386], [0.887, 8.5, 11.502], [1.226, 7.245, 8.571], [0.24, 4.218, 8.556], [5.598, 5.638, 17.389], [5.361, 7.169, 7.054], [0.87, 9.965, 8.395], [9.397, 2.346, 5.449], [9.985, 6.224, 13.207], [0.933, 1.283, 10.099], [4.699, 8.564, 6.668], [8.393, 3.491, 12.075], [9.644, 3.925, 5.851], [10.428, 0.563, 9.07], [0.228, 9.982, 11.831], [9.101, 10.42, 9.71], [4.219, 6.012, 6.987], [7.773, 5.666, 8.082], [6.551, 6.678, 6.062], [0.934, 0.974, 11.679], [6.246, 2.557, 13.294], [10.185, 3.74, 10.007], [0.819, 9.331, 6.894], [7.746, 1.046, 11.608], [2.749, 7.837, 8.41], [1.814, 3.294, 6.329], [6.501, 10.234, 9.67], [0.174, 2.285, 12.269], [3.736, 9.585, 13.849], [8.696, 1.332, 16.769], [6.358, 4.866, 16.159], [6.019, 4.172, 6.717], [0.948, 5.666, 8.668], [7.791, 10.26, 10.653], [5.166, 1.974, 9.813], [9.992, 1.498, 7.816], [4.418, 7.984, 15.866], [1.41, 1.772, 5.919], [4.922, 3.6, 9.963], [2.364, 9.515, 6.444], [7.235, 5.285, 6.572], [2.49, 8.727, 11.691], [4.164, 3.956, 11.331], [0.669, 7.832, 10.031], [9.941, 3.611, 11.612], [7.459, 7.403, 11.794], [4.112, 3.984, 8.635], [5.928, 7.349, 8.582], [10.37, 1.303, 6.235], [8.456, 6.646, 12.863], [0.05, 4.96, 12.273], [1.483, 3.366, 7.927], [7.866, 8.974, 11.636], [4.484, 10.345, 11.272], [5.964, 7.026, 12.152], [6.158, 4.741, 9.93], [8.346, 4.826, 5.456], [1.694, 1.52, 20.955], [3.431, 5.41, 22.734], [10.43, 0.159, 22.731], [7.177, 10.158, 19.109], [6.93, 7.938, 22.543], [7.14, 4.596, 19.569], [0.105, 6.953, 18.951], [3.464, 8.063, 20.442], [5.103, 6.716, 20.93], [1.332, 5.33, 17.143], [3.465, 4.265, 18.838], [10.431, 3.936, 24.119], [0.421, 9.711, 17.642], [8.679, 2.643, 24.491], [8.755, 6.074, 17.215], [1.68, 1.273, 23.013], [2.828, 10.2, 16.272], [5.18, 7.895, 24.499], [3.431, 3.935, 24.116], [5.066, 9.199, 20.011], [5.182, 1.272, 23.013], [0.069, 1.463, 18.765], [1.735, 6.694, 20.931], [3.391, 6.78, 18.87], [3.429, 2.684, 22.53], [9.056, 10.485, 18.229], [5.168, 1.397, 20.826], [1.684, 5.083, 24.55], [3.43, 0.157, 22.727], [8.68, 6.528, 23.03], [1.68, 2.642, 24.484], [1.878, 9.221, 20.134], [1.727, 5.454, 19.154], [8.681, 10.339, 24.547], [10.431, 5.412, 22.738], [7.176, 8.559, 20.414], [10.43, 9.192, 24.126], [1.717, 0.74, 17.568], [6.631, 6.066, 15.11], [5.18, 2.641, 24.485], [10.423, 2.688, 22.532], [8.666, 5.851, 19.149], [5.181, 5.082, 24.549], [0.221, 8.226, 20.492], [10.422, 7.939, 22.544], [8.678, 7.896, 24.505], [5.041, 3.906, 20.73], [6.929, 2.686, 22.531], [8.708, 6.934, 20.914], [8.68, 1.276, 23.016], [6.747, 2.752, 20.36], [5.183, 6.524, 23.027], [6.932, 3.935, 24.118], [8.616, 1.917, 20.78], [1.647, 3.945, 20.491], [6.988, 7.266, 18.978], [5.257, 0.395, 18.774], [3.431, 9.191, 24.122], [6.932, 5.411, 22.735], [1.682, 10.338, 24.544], [0.04, 2.618, 20.387], [5.179, 10.338, 24.545], [1.678, 7.896, 24.497], [8.682, 5.084, 24.551], [5.131, 5.417, 19.39], [3.353, 2.727, 20.344], [6.931, 9.19, 24.125], [0.928, 1.942, 16.188], [1.681, 6.525, 23.027], [6.931, 0.158, 22.731], [3.428, 7.936, 22.542], [9.148, 9.377, 20.128], [9.998, 4.259, 19.128], [3.507, 5.503, 13.659], [3.337, 1.338, 18.728], [0.001, 7.519, 16.534], [9.905, 3.788, 16.608], [6.586, 7.984, 16.695], [6.239, 2.13, 18.511], [8.457, 1.7, 14.134], [3.349, 5.806, 15.918], [5.732, 4.903, 13.137], [7.562, 3.824, 16.403], [6.486, 1.79, 15.825], [1.997, 7.895, 15.267], [2.696, 5.667, 11.701], [8.611, 9.085, 16.778], [10.204, 5.841, 14.728], [9.995, 0.411, 15.081], [5.163, 3.95, 15.496], [5.63, 10.378, 16.905]]}, "structure_after_r2SCAN": {"cell_angstrom": [10.5, 10.5, 30.0], "elements": "O Si Si Si O O O Si O O O Si Si O Si O Si Si Si O Si O O Si O O O Si Si O O O O O Si O O Si O O Si O O O O Si O O Si O O O O Si O Si O O O Si Si O O Si O O O O O O O O O O O O O O O Hf O O O Hf O O O Hf O O Hf O Hf O O O O Hf O O O Hf O O Hf O O Hf Hf Hf O O O Hf O Hf O O O O O Hf Hf Hf Hf O O O Hf Hf O O Hf O O O Hf Hf Hf O Hf O O O O O O Pm Pm Pm O O Pm Pm O Pm O Pb O O Pb O O", "tags": "0011110000011011100100011010011000111010011111001101010011111000110111101221211111121212122121112112222112212112212122121212211112221222112122211111111111111111111", "positions_angstrom": [[3.377, 3.662, 6.126], [4.443, 4.417, 7.11], [6.855, 6.148, 9.297], [3.484, 9.264, 15.3], [7.926, 6.793, 10.292], [0.557, 7.532, 12.643], [4.053, 10.207, 8.575], [3.452, 9.07, 7.572], [10.32, 10.194, 5.94], [0.429, 7.787, 7.223], [9.6, 4.135, 7.438], [3.425, 10.086, 12.281], [5.034, 0.382, 9.732], [0.727, 4.237, 5.482], [7.668, 2.201, 12.697], [2.434, 0.898, 12.302], [0.98, 8.564, 11.478], [1.226, 7.245, 8.571], [0.24, 4.218, 8.556], [5.938, 6.076, 17.203], [5.361, 7.169, 7.054], [0.87, 9.965, 8.395], [9.397, 2.346, 5.449], [10.089, 6.319, 13.171], [0.94, 1.32, 10.065], [4.699, 8.564, 6.668], [8.433, 3.529, 12.04], [9.644, 3.925, 5.851], [10.428, 0.563, 9.07], [0.294, 10.028, 11.808], [9.116, 10.433, 9.733], [4.219, 6.012, 6.987], [7.773, 5.666, 8.082], [6.551, 6.678, 6.062], [0.98, 1.025, 11.645], [6.276, 2.718, 13.276], [10.203, 3.76, 10.01], [0.819, 9.331, 6.894], [7.628, 1.128, 11.5], [2.749, 7.837, 8.41], [1.814, 3.294, 6.329], [6.527, 10.271, 9.546], [0.225, 2.332, 12.256], [3.897, 9.774, 13.771], [9.012, 1.833, 16.6], [6.653, 5.259, 15.97], [6.019, 4.172, 6.717], [0.948, 5.666, 8.668], [7.756, 10.303, 10.605], [5.188, 2.018, 9.778], [9.992, 1.498, 7.816], [4.696, 8.332, 15.842], [1.41, 1.772, 5.919], [4.954, 3.641, 9.962], [2.364, 9.515, 6.444], [7.235, 5.285, 6.572], [2.578, 8.822, 11.654], [4.232, 4.036, 11.344], [0.712, 7.852, 10.038], [9.981, 3.663, 11.611], [7.513, 7.425, 11.738], [4.112, 3.984, 8.635], [5.928, 7.349, 8.582], [10.37, 1.303, 6.235], [8.592, 6.769, 12.781], [0.097, 5.004, 12.281], [1.483, 3.366, 7.927], [7.796, 9.028, 11.598], [4.58, 10.408, 11.218], [6.034, 6.958, 12.047], [6.195, 4.758, 9.903], [8.346, 4.826, 5.456], [1.99, 2.038, 20.719], [3.717, 5.965, 22.493], [10.716, 0.714, 22.49], [7.455, 10.743, 18.995], [7.216, 8.492, 22.303], [7.425, 5.086, 19.365], [0.37, 7.422, 18.702], [3.74, 8.574, 20.194], [5.415, 7.266, 20.689], [1.606, 5.8, 16.943], [3.758, 4.768, 18.58], [10.717, 4.491, 23.879], [0.652, 10.124, 17.346], [8.965, 3.197, 24.25], [8.945, 6.595, 16.994], [1.966, 1.827, 22.773], [3.116, 10.558, 16.192], [5.466, 8.449, 24.258], [3.717, 4.489, 23.876], [5.325, 9.712, 19.764], [5.468, 1.826, 22.773], [0.328, 1.806, 18.629], [2.014, 7.218, 20.688], [3.681, 7.26, 18.642], [3.715, 3.238, 22.289], [9.299, 10.909, 17.999], [5.444, 1.917, 20.583], [1.97, 5.637, 24.31], [3.716, 0.711, 22.487], [8.967, 7.083, 22.79], [1.966, 3.197, 24.243], [2.153, 9.719, 19.827], [2.019, 5.951, 18.934], [8.967, 10.894, 24.307], [10.717, 5.967, 22.497], [7.417, 9.063, 20.182], [10.716, 9.746, 23.885], [1.971, 1.167, 17.416], [6.762, 6.428, 14.864], [5.467, 3.196, 24.245], [10.709, 3.242, 22.292], [8.925, 6.342, 18.921], [5.467, 5.636, 24.308], [0.504, 8.723, 20.241], [10.708, 8.494, 22.304], [8.964, 8.45, 24.265], [5.325, 4.411, 20.498], [7.215, 3.24, 22.29], [8.983, 7.424, 20.676], [8.966, 1.83, 22.775], [7.026, 3.228, 20.105], [5.469, 7.078, 22.786], [7.218, 4.489, 23.878], [8.893, 2.438, 20.574], [1.914, 4.438, 20.221], [7.266, 7.801, 18.713], [5.532, 0.868, 18.509], [3.717, 9.745, 23.882], [7.219, 5.965, 22.495], [1.968, 10.892, 24.304], [0.309, 3.093, 20.146], [5.466, 10.892, 24.304], [1.964, 8.45, 24.257], [8.968, 5.638, 24.311], [5.425, 5.912, 19.188], [3.641, 3.22, 20.092], [7.217, 9.744, 23.884], [1.216, 2.427, 16.094], [1.967, 7.08, 22.787], [7.218, 0.712, 22.49], [3.714, 8.49, 22.301], [9.418, 9.822, 19.865], [10.234, 4.703, 18.844], [3.61, 5.672, 13.69], [3.619, 1.822, 18.499], [0.246, 7.92, 16.387], [10.209, 4.282, 16.456], [6.911, 8.311, 16.442], [6.498, 2.624, 18.237], [8.425, 1.645, 14.004], [3.662, 6.21, 15.902], [5.696, 4.97, 13.143], [7.914, 4.27, 16.128], [6.826, 2.211, 15.727], [2.268, 8.177, 15.282], [2.802, 5.801, 11.729], [8.864, 9.511, 16.513], [10.346, 6.025, 14.706], [10.283, 0.799, 14.973], [5.441, 4.276, 15.448], [6.008, 10.775, 16.699]]}, "notes_on_the_results": {"known_limit": "Where our DFT code holds a lanthanide's 4f shell in the core, it uses pslibrary's PAW files with an added f projector. That projector was set by agreement with VASP, so a repeat in VASP isn't wholly independent. "}, "run_times": ["melt and quench of 2 cells with the learned potential PET-MAD, 64 runs (163 atoms): 2,333 to 4,987 s each on 4 vCPUs (AMD EPYC, Intel Xeon).", "r²SCAN relaxation in our DFT code, 128 runs (163 atoms): 156 to 1,598 s each on 16 vCPUs (AMD EPYC, Intel Xeon).", "HSE06 single point in our DFT code, 4 runs (163 atoms): 1,265 to 1,348 s each on 16 vCPUs (AMD EPYC, Intel Xeon)."]}